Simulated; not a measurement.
{"formula": "BiInSn2S5", "space_group": "Cmc2_1", "property": "infrared spectrum", "method": {"name": "r²SCAN+rVV10, from the harmonic vibrations at Γ and the Born charges, with the response to a field in r²SCAN", "program": "dft", "known_error": "In our tests of r²SCAN on 200 measured infrared and Raman lines of 41 crystals, half of the frequencies were within 1.6% and nine in ten within 7%, soft ones worst, but no intensity was compared with a measurement."}, "notes": ["By symmetry, the optical modes are 9A2, seen in Raman spectra alone; and 17A1 + 8B1 + 17B2, seen in both Raman and infrared spectra.", "Only a few kinds of bond are examined in naming a mode's motion, so it may also stretch others.", "The lines are at their harmonic, transverse frequencies, and a negative one is imaginary. Stability away from Γ wasn't calculated. Intensities are areas, averaged over directions and for a mole of the formula as it's written. A relative one has the largest as 100, and is null where symmetry forbids the line. Brackets give the direction of the field that is absorbed. Only the main shares of the kinetic energy are given.", "r²SCAN can greatly overstate the polar distortion of a salt of Pb or Bi, and the frequencies and the static permittivity may then be well off.", "The values leave out spin–orbit coupling.", "The remaining notes are on the crystal's structure and ground state.", "Without spin–orbit coupling, the gap in r²SCAN+rVV10 of a compound of Pb, Bi or Po can be far wider than the real one, as it is in PbTe and Bi₂Te₃.", "With spin–orbit coupling a gap in r²SCAN+rVV10 is usually too narrow, so it needn't be nearer the real one than the gap without."], "caution": "Some of these results are doubtful; see the notes after them.", "structure": {"cell": {"a": 3.944, "b": 17.639, "c": 12.888}, "sites": [["Bi", "4a", 0, 0.2023, 0], ["In", "4a", 0, 0.4598, 0.4087], ["Sn", "4a", 0, 0.1331, 0.292], ["Sn", "4a", 0, 0.1327, 0.646], ["S", "4a", 0, 0.0361, 0.0248], ["S", "4a", 0, 0.2875, 0.6574], ["S", "4a", 0, 0.3219, 0.3503], ["S", "4a", 0, 0.3567, 0.0042], ["S", "4a", 0, 0.4682, 0.749]], "relaxed_in": "r²SCAN+rVV10", "starting_structure": "a calculated one from the Alexandria database"}, "values": {"infrared_active_lines": 42, "strongest_line_cm-1": 107, "its_intensity_km_per_mol": 1947, "total_intensity_km_per_mol": 6322, "highest_polar_longitudinal_frequency_cm-1": 349, "lines": [{"frequency_cm-1": -17, "symmetry": "B1 (∥ a)", "relative_intensity": 15, "raman_active": true, "kinetic_energy": "Sn 85%"}, {"frequency_cm-1": -6, "symmetry": "A2", "relative_intensity": null, "raman_active": true, "kinetic_energy": "Sn 95%"}, {"frequency_cm-1": 32, "symmetry": "A1 (∥ c)", "relative_intensity": 0, "raman_active": true, "kinetic_energy": "Bi 46%, S 22%, Sn 17%"}, {"frequency_cm-1": 34, "symmetry": "A2", "relative_intensity": null, "raman_active": true, "kinetic_energy": "Bi 51%, Sn 25%"}, {"frequency_cm-1": 38, "symmetry": "B2 (∥ b)", "relative_intensity": 2, "raman_active": true, "kinetic_energy": "Bi 46%, Sn 38%"}, {"frequency_cm-1": 40, "symmetry": "A1 (∥ c)", "relative_intensity": 0, "raman_active": true, "kinetic_energy": "In 39%, Sn 27%, S 22%"}, {"frequency_cm-1": 48, "symmetry": "A1 (∥ c)", "relative_intensity": 0, "raman_active": true, "kinetic_energy": "Sn 74%, Bi 16%"}, {"frequency_cm-1": 51, "symmetry": "B2 (∥ b)", "relative_intensity": 1, "raman_active": true, "kinetic_energy": "Sn 54%, Bi 25%, S 19%"}, {"frequency_cm-1": 54, "symmetry": "A2", "relative_intensity": null, "raman_active": true, "kinetic_energy": "Sn 62%, Bi 19%"}, {"frequency_cm-1": 57, "symmetry": "B1 (∥ a)", "relative_intensity": 0, "raman_active": true, "kinetic_energy": "Sn 59%, Bi 20%"}, {"frequency_cm-1": 59, "symmetry": "A1 (∥ c)", "relative_intensity": 1, "raman_active": true, "kinetic_energy": "Sn 46%, S 24%, In 24%"}, {"frequency_cm-1": 60, "symmetry": "B2 (∥ b)", "relative_intensity": 0, "raman_active": true, "kinetic_energy": "Sn 78%"}, {"frequency_cm-1": 64, "symmetry": "B2 (∥ b)", "relative_intensity": 1, "raman_active": true, "kinetic_energy": "In 70%, S 23%"}, {"frequency_cm-1": 64, "symmetry": "B1 (∥ a)", "relative_intensity": 7, "raman_active": true, "kinetic_energy": "In 47%, Bi 42%"}, {"frequency_cm-1": 69, "symmetry": "A2", "relative_intensity": null, "raman_active": true, "kinetic_energy": "In 62%, Bi 25%"}, {"frequency_cm-1": 70, "symmetry": "A1 (∥ c)", "relative_intensity": 4, "raman_active": true, "kinetic_energy": "Sn 64%, S 21%"}, {"frequency_cm-1": 77, "symmetry": "B2 (∥ b)", "relative_intensity": 7, "raman_active": true, "kinetic_energy": "Sn 68%, Bi 18%"}, {"frequency_cm-1": 88, "symmetry": "B2 (∥ b)", "relative_intensity": 0, "raman_active": true, "kinetic_energy": "Sn 48%, In 27%, S 22%"}, {"frequency_cm-1": 100, "symmetry": "A1 (∥ c)", "relative_intensity": 6, "raman_active": true, "kinetic_energy": "Sn 63%, S 17%"}, {"frequency_cm-1": 107, "symmetry": "B1 (∥ a)", "relative_intensity": 100, "raman_active": true, "kinetic_energy": "S 80%"}, {"frequency_cm-1": 108, "symmetry": "A1 (∥ c)", "relative_intensity": 0, "raman_active": true, "kinetic_energy": "Bi 37%, Sn 24%, In 20%"}, {"frequency_cm-1": 115, "symmetry": "B2 (∥ b)", "relative_intensity": 12, "raman_active": true, "kinetic_energy": "Bi 38%, S 35%, In 16%"}, {"frequency_cm-1": 125, "symmetry": "A1 (∥ c)", "relative_intensity": 5, "raman_active": true, "kinetic_energy": "S 77%"}, {"frequency_cm-1": 127, "symmetry": "A2", "relative_intensity": null, "raman_active": true, "kinetic_energy": "S 96%"}, {"frequency_cm-1": 129, "symmetry": "B2 (∥ b)", "relative_intensity": 36, "raman_active": true, "kinetic_energy": "S 52%, Sn 18%, In 17%"}, {"frequency_cm-1": 159, "symmetry": "B1 (∥ a)", "relative_intensity": 10, "raman_active": true, "kinetic_energy": "S 93%"}, {"frequency_cm-1": 161, "symmetry": "A1 (∥ c)", "relative_intensity": 37, "raman_active": true, "kinetic_energy": "S 67%, Bi 25%"}, {"frequency_cm-1": 169, "symmetry": "A2", "relative_intensity": null, "raman_active": true, "kinetic_energy": "S 89%"}, {"frequency_cm-1": 169, "symmetry": "B2 (∥ b)", "relative_intensity": 14, "raman_active": true, "kinetic_energy": "S 77%"}, {"frequency_cm-1": 173, "symmetry": "A2", "relative_intensity": null, "raman_active": true, "kinetic_energy": "S 93%"}, {"frequency_cm-1": 176, "symmetry": "B1 (∥ a)", "relative_intensity": 0, "raman_active": true, "kinetic_energy": "S 91%"}, {"frequency_cm-1": 190, "symmetry": "A1 (∥ c)", "relative_intensity": 1, "raman_active": true, "kinetic_energy": "S 87%"}, {"frequency_cm-1": 193, "symmetry": "B2 (∥ b)", "relative_intensity": 15, "raman_active": true, "kinetic_energy": "S 88%"}, {"frequency_cm-1": 204, "symmetry": "A1 (∥ c)", "relative_intensity": 18, "raman_active": true, "kinetic_energy": "S 80%, Sn 18%"}, {"frequency_cm-1": 211, "symmetry": "A2", "relative_intensity": null, "raman_active": true, "kinetic_energy": "S 100%"}, {"frequency_cm-1": 216, "symmetry": "B1 (∥ a)", "relative_intensity": 0, "raman_active": true, "kinetic_energy": "S 99%"}, {"frequency_cm-1": 218, "symmetry": "B2 (∥ b)", "relative_intensity": 0, "raman_active": true, "kinetic_energy": "S 91%"}, {"frequency_cm-1": 225, "symmetry": "A1 (∥ c)", "relative_intensity": 0, "raman_active": true, "kinetic_energy": "S 97%"}, {"frequency_cm-1": 236, "symmetry": "B2 (∥ b)", "relative_intensity": 4, "raman_active": true, "kinetic_energy": "S 83%"}, {"frequency_cm-1": 247, "symmetry": "B2 (∥ b)", "relative_intensity": 1, "raman_active": true, "kinetic_energy": "S 94%"}, {"frequency_cm-1": 251, "symmetry": "A1 (∥ c)", "relative_intensity": 0, "raman_active": true, "kinetic_energy": "S 89%"}, {"frequency_cm-1": 254, "symmetry": "A1 (∥ c)", "relative_intensity": 0, "raman_active": true, "kinetic_energy": "S 88%"}, {"frequency_cm-1": 259, "symmetry": "B2 (∥ b)", "relative_intensity": 1, "raman_active": true, "kinetic_energy": "S 94%"}, {"frequency_cm-1": 276, "symmetry": "A1 (∥ c)", "relative_intensity": 3, "raman_active": true, "kinetic_energy": "S 86%", "motion": "stretches In–S"}, {"frequency_cm-1": 278, "symmetry": "B2 (∥ b)", "relative_intensity": 2, "raman_active": true, "kinetic_energy": "S 86%", "motion": "stretches In–S"}, {"frequency_cm-1": 285, "symmetry": "B2 (∥ b)", "relative_intensity": 1, "raman_active": true, "kinetic_energy": "S 92%", "motion": "stretches In–S"}, {"frequency_cm-1": 285, "symmetry": "A1 (∥ c)", "relative_intensity": 3, "raman_active": true, "kinetic_energy": "S 90%", "motion": "stretches In–S"}, {"frequency_cm-1": 300, "symmetry": "B1 (∥ a)", "relative_intensity": 8, "raman_active": true, "kinetic_energy": "S 84%, In 16%", "motion": "stretches In–S"}, {"frequency_cm-1": 301, "symmetry": "A2", "relative_intensity": null, "raman_active": true, "kinetic_energy": "S 84%, In 16%", "motion": "stretches In–S"}, {"frequency_cm-1": 334, "symmetry": "A1 (∥ c)", "relative_intensity": 3, "raman_active": true, "kinetic_energy": "S 81%, In 19%", "motion": "stretches In–S"}, {"frequency_cm-1": 346, "symmetry": "B2 (∥ b)", "relative_intensity": 2, "raman_active": true, "kinetic_energy": "S 78%, In 22%", "motion": "stretches In–S"}]}, "ground_state": {"method": "r²SCAN+rVV10", "program": "dft", "energy_above_hull_meV_per_atom": 62, "magnetic_order": "none"}, "notes_on_the_results": {"notes": ["The Born charges, as means over directions and each element's atoms, are 5.20 for Bi, 3.02 for In, 3.74 for Sn and −3.14 for S. A line's dipole needn't follow from the mean Born charges, since their principal values run from 3.71 to 6.49 for Bi, from 2.20 to 3.98 for In, from 2.68 to 5.37 for Sn and from −4.58 to −1.19 for S.", "The lowest vibration at Γ, at 17i cm⁻¹, is too near zero to tell whether the crystal would distort."]}, "run_times": {"this_property": ["r²SCAN+rVV10 finite-difference Γ-point phonons with their ground state (18 atoms, 81 k-points): 8.1 min on 16 vCPUs (Intel Xeon).", "r²SCAN DFPT permittivity and Born charges with their ground state (18 atoms, 81 k-points, further k-points of its own for the field's response): 2.3 min on 16 vCPUs (Intel Xeon).", "Together these used 2.8 vCPU-hours."]}}